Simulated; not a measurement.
{"formula": "Pr2AuP3", "space_group": "Pnma", "property": "surface energy and work function", "of": {"face": "(0 0 1)", "termination": "PrP, with Au at 1.00 Å beneath it as cut"}, "method": {"name": "r²SCAN on a slab", "program": "our DFT code", "known_error": "In our r²SCAN tests, work functions were 0.2 eV too low on average and up to 0.7 (37 faces of 16 crystals), and five elements' mean surface energies within 21% of measurement; compounds' are untested."}, "notes": ["The surface stress is rough: in our test on one face of a metal, it went from 0.8 to 1.9 N/m with the mesh and the thickness.", "The slab is bare and stoichiometric. A learned potential (PET-OMat) chose its cut and starting positions, from which r²SCAN relaxed it. A reconstruction may have been missed, and no other thickness was tried.", "The values leave out spin–orbit coupling.", "The remaining notes are on the crystal's structure and ground state.", "Pr is calculated as trivalent, with its 4f electrons held in the core, so their moment and levels are left out. Its PAW file is pslibrary's, regenerated with an added f projector that was set by agreement with VASP.", "The ground state's values with spin–orbit coupling are our DFT code's without it, plus the changes that VASP finds in r²SCAN, since our DFT code can't add it with our PAW files that hold 4f electrons in the core."], "values": {"surface_energy_J_per_m2": 0.96, "work_function_eV": 2.77, "tensile_surface_stress_averaged_over_directions_N_per_m": 0.2, "outer_atoms_move_out_from_slab_middle_A": {"P": 0.07, "Pr": -0.26}}, "structure": {"cell": {"a": 7.793, "b": 4.217, "c": 16.391}, "sites": [["Pr", "4c", 0.0917, 0.25, 0.2064], ["Pr", "4c", 0.2356, 0.25, 0.4791], ["Au", "4c", -0.0034, 0.25, 0.6433], ["P", "4c", 0.036, 0.25, 0.9048], ["P", "4c", 0.2031, 0.25, 0.7975], ["P", "4c", 0.3857, 0.25, 0.0918]], "relaxed_in": "r²SCAN", "starting_structure": "a measured one from the Crystallography Open Database", "slab": {"atoms": 24, "thickness_A": 16.4, "surface_cell": {"a": 4.22, "b": 7.79, "gamma": 90.0}}}, "ground_state": {"method": "r²SCAN", "program": "our DFT code", "energy_above_hull_meV_per_atom": 40, "magnetic_order_without_4f_moments": "none"}, "notes_on_the_results": {"notes": ["The cut breaks 12.2 Pr–Au (3.32 Å) and 12.2 Pr–P (3.04 Å) bonds per nm², besides 6.1 Au–P (3.00 Å) contacts, for the two new faces together.", "Another cut of this face gives 1.07 J/m²."]}, "run_times": {"this_property": ["The learned potential PET-OMat, first guess at the structure, which DFT may not use (24 atoms): 12 s on 4 vCPUs (AMD EPYC).", "The learned potential PET-OMat, screening and relaxations of candidate slabs, 5 runs: from 59 s (at most 112 atoms, 1 face) to 6.9 min (at most 112 atoms, 13 faces) on 16 vCPUs, summing to 13 min.", "Our DFT code, r²SCAN relaxation in a fixed cell, 5 runs (cell with vacuum): from 43 s (24 atoms, 45 k-points, 8 steps) to 3.3 min (48 atoms, 27 k-points, 7 steps) on 16 vCPUs (Intel Xeon), summing to 7.5 min.", "Our DFT code, r²SCAN single point, 8 runs: from 32 s (24 atoms, 91 k-points, cell with vacuum) to 1.8 min (48 atoms, 52 k-points, cell with vacuum) on 16 vCPUs (Intel Xeon), summing to 8.6 min.", "Together these used 7.7 vCPU-hours.", "These runs were for 5 cuts of its faces together."]}}